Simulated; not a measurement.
{"formula": "LaMnCoP2", "space_group": "I-4m2", "property": "magnetic moments under pressure", "method": {"name": "r²SCAN, from cells of slightly less and more volume with the shape and atoms relaxed, at 0 K", "program": "dft", "known_error": "In our tests of r²SCAN on three strongly magnetic metals, the net moment's fall with pressure was within 12% of the measured one in two of them, but three times too small in YFe₂, and in 29 crystals whose d ln m/d ln V was 1 or more, another meta-GGA found no magnetic order in half, and typically differed by a factor of two in the rest."}, "notes": ["The remaining notes are on the crystal's structure and ground state.", "r²SCAN puts the magnetic metals Cr, Fe and Co too low in energy beside many of their compounds, so one that has been made can seem unstable, most of all where that element is among its competing phases.", "r²SCAN can give a metal moments that are too large, or that the real one lacks, and can choose the wrong order."], "caution": "The crystal's structure or ground state is in some doubt; see the notes after the results.", "values": {"log_moment_slope_with_log_volume": 1.92, "hydrostatic_bulk_modulus_GPa": 88.0}, "structure": {"cell": {"a": 3.826, "c": 11.583}, "sites": [["La", "2a", 0, 0, 0], ["Mn", "2c", 0, 0.5, 0.25], ["Co", "2d", 0, 0.5, 0.75], ["P", "4e", 0, 0, 0.3588]], "relaxed_in": "r²SCAN", "starting_structure": "a calculated one from the Open Quantum Materials Database"}, "ground_state": {"method": "r²SCAN", "program": "dft", "energy_above_hull_meV_per_atom": 133, "magnetic_order": "antiferromagnetic"}, "notes_on_the_results": {"notes": ["With 2% less and more volume (steps of 0.02 in ln V), and the shape and atoms relaxed, in the same magnetic order, the pressure changes by +1.82 and −1.70 GPa, which is a bulk modulus of 88.0 GPa. Each 1% of volume changes a by 0.24% and c by 0.51%.", "The integral of the spin density's size, which is 0.98 μB per atom, changes by −4.05% when squeezed and by +3.63% when stretched, so d ln m/d ln V is 1.92.", "The remaining notes are on the crystal's structure and ground state.", "In its magnetic order, a distortion strains the crystal by up to 0.6%, which is averaged out in the structure that is given."]}, "run_times": {"this_property": ["r²SCAN relaxation in a fixed cell, 8 runs (10 atoms, 640 k-points, spin-polarised): from 26 s (2 steps) to 40 s (3 steps) on 16 vCPUs (AMD EPYC), summing to 4.3 min."]}}